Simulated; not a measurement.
{"formula": "Ce5N4F", "space_group": "C2/m", "property": "Bader charges", "method": {"name": "r²SCAN, with Bader's analysis of the density", "program": "our DFT code", "known_error": "In our tests on over 100 crystals, our DFT code's and VASP's mean charges of an element differed by 0.01 e in the median, and by about 0.3 e at most, in perchlorates, where our DFT code's match a calculation with all the electrons."}, "notes": ["Sites are numbered by element in the order of the structure's list, and are given only where an element's atoms differ by 0.05 e or more.", "A Bader charge is not an oxidation state: in a salt it's usually smaller, and in an alloy it also counts how the atoms share the space.", "Our own script averages the atoms' charges, and gives any maximum of the density on a bond between two like atoms of a non-metal or metalloid to those atoms.", "Electrons between the atoms, as in an electride, count as an atom's unless the density has a maximum there.", "The remaining notes are on the crystal's structure and ground state.", "r²SCAN leaves the 4f electron of trivalent Ce at the Fermi level, which can make an insulator a metal. A partly filled 4f shell has several states in r²SCAN, and a calculation can end in one that is up to 0.1 eV per atom above the lowest.", "r²SCAN can give a metal moments that are too large, or that the real one lacks, and can choose the wrong order."], "structure": {"cell": {"a": 11.973, "b": 3.591, "c": 8.873, "beta": 119.66}, "sites": [["Ce", "2a", 0, 0, 0], ["Ce", "4i", 0.2059, 0, 0.8094], ["Ce", "4i", 0.3954, 0, 0.6098], ["N", "4i", 0.1987, 0, 0.3042], ["N", "4i", 0.3967, 0, 0.0971], ["F", "2c", 0, 0, 0.5]], "relaxed_in": "r²SCAN", "starting_structure": "a calculated one from the Alexandria database"}, "values": {"mean_charges_e": {"Ce": 1.61, "N": -1.8, "F": -0.89}, "charges_of_unlike_sites_e": {"Ce1": 1.66, "Ce2": 1.63, "Ce3": 1.58}, "mean_basin_volumes_Å3": {"Ce": 19.2, "N": 14.5, "F": 11.7}}, "ground_state": {"method": "r²SCAN", "program": "our DFT code", "energy_above_hull_meV_per_atom": 8, "magnetic_order": "antiferromagnetic"}, "run_times": {"this_property": ["Our DFT code, r²SCAN single point with Bader charges (20 atoms, 270 k-points, spin-polarised): 7.5 min on 16 vCPUs (Intel Xeon)."]}}